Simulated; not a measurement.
{"formula": "Ti3Nb3Pt2", "space_group": "R32", "property": "Bader charges", "method": {"name": "r²SCAN, with Bader's analysis of the density", "program": "our DFT code", "known_error": "In our tests on over 100 crystals, our DFT code's and VASP's mean charges of an element differed by 0.01 e in the median, and by about 0.3 e at most, in perchlorates, where our DFT code's match a calculation with all the electrons."}, "notes": ["A Bader charge is not an oxidation state: in a salt it's usually smaller, and in an alloy it also counts how the atoms share the space.", "Our own script averages the atoms' charges, and gives any maximum of the density on a bond between two like atoms of a non-metal or metalloid to those atoms.", "Electrons between the atoms, as in an electride, count as an atom's unless the density has a maximum there.", "The values leave out spin–orbit coupling."], "values": {"mean_charges_e": {"Ti": 1.17, "Nb": 0.45, "Pt": -2.43}, "mean_basin_volumes_Å3": {"Ti": 10.7, "Nb": 16.6, "Pt": 25.3}}, "structure": {"cell": {"a": 7.197, "c": 8.837}, "sites": [["Ti", "9d", 0.2465, 0, 0], ["Nb", "9e", 0.7472, 0, 0.5], ["Pt", "6c", 0, 0, 0.2488]], "relaxed_in": "r²SCAN", "starting_structure": "a calculated one from the Open Quantum Materials Database"}, "ground_state": {"method": "r²SCAN", "program": "our DFT code", "energy_above_hull_meV_per_atom": 0, "magnetic_order": "none"}, "run_times": {"this_property": ["Our DFT code, r²SCAN single point with Bader charges (8 atoms, 686 k-points): 46 s on 4 vCPUs (AMD EPYC)."]}}